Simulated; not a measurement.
{"material": "amorphous SiO₂/largely crystalline HfO₂ with an oxide layer of 75% Sr and 25% Ba", "family": "dipole layers between amorphous silica and largely crystalline hafnia", "design": {"dopant": "Ba", "codopant": "Sr", "share": 75}, "added_cations_1e14_per_cm2": {"Ba": 1.81, "Sr": 5.44}, "method": "Learned potentials made this structure. NEP89 quenched the two films, and PET-MAD relaxed them, and then, with every mass set to 25 u, melted the middle of the stack at 5000 K, held it at 3200 K for 4.5 ps, cooled it to 1400 K in 9 ps and then to 100 K, and relaxed it. r²SCAN at 500 eV (PAW, Γ point, dipole correction) then relaxed it for up to 12 steps, towards 0.12 eV/Å. Atoms tagged 0 stayed where the potentials put them, and those tagged 2 moved as one body. The undoped stacks' and crystalline oxides' values were calculated beforehand in the DFT code, with the same PAW files. A threshold shift is the vacuum step of a blank, which is the same stack with a layer of HfO₂, less this stack's.", "check_against_measurements": "This method missed its check: for six elements, differences between mean shifts were 0.32 V off, where 0.25 was allowed and predicting no change gives 0.44. That supports a large change's direction, and not its size. The other quantities are unchecked. No measured shift was compared for Ba. Measured with Sr alone, in other stacks: the most negative of five caps of unknown dose (Kirsch et al., Applied Physics Letters, 2008), whose shifts were 0.25 to 0.6 V in size (Sivasubramani et al., VLSI Symposium 2007).", "limits": "There is no silicon channel, gate metal or fixed charge, and the layer was put at the interface by hand. The potentials have no explicit long-range electrostatics. PET-MAD's energies favour large dipoles more than r²SCAN's do, so it probably exaggerates differences between layers. The slab's free faces can set its gap. The melt's height is fixed by an assumed volume for each oxide, which the added thickness mostly repeats.", "note": "This is one small glass. Its step scatters from glass to glass by 0.6 to 1.2 V, depending on the layer, so only the mean of many is a prediction. A state's shares are as the DFT code divides it among the atoms, and another division would give other shares.", "zero_of_the_shifts": "The blank only adds HfO₂ to HfO₂, which should shift nothing, yet its vacuum step lies 0.26 ± 0.05 V from that of the stack with no layer, for an unknown cause. So the zero of these shifts is unsure by about that much, and those from the blank were mostly more negative than the measured ones.", "threshold_shift_of_all_cells_V": {"mean": -1.08, "standard_error": 0.088, "cells": 127, "mean_from_the_stack_with_no_layer": -0.823}, "r2SCAN": {"vacuum_step_hafnia_less_silica_eV": 0.84, "slab_gap_eV": 3.077, "highest_filled_state_shares": {"O": 0.94, "Si": 0.0, "Hf": 0.04, "Ba": 0.01, "Sr": 0.01}, "lowest_empty_state_shares": {"O": 0.68, "Si": 0.16, "Hf": 0.0, "Ba": 0.07, "Sr": 0.09}, "threshold_shift_V": -2.205, "largest_force_left_eV_per_angstrom": 0.115, "dopants": {"Ba": {"effective_coordination_number": 3.35, "oxygen_bond_angstrom": 2.546, "share_of_its_oxygens_on_Si": 0.2, "share_of_its_oxygens_on_Hf": 0.6}, "Sr": {"effective_coordination_number": 5.05, "oxygen_bond_angstrom": 2.512, "share_of_its_oxygens_on_Si": 0.55, "share_of_its_oxygens_on_Hf": 0.5}}, "Si_O_Si_bridges": 43, "oxygens_on_one_Si": 10, "O_O_bonds": 0}, "structure_from_the_learned_potentials": {"cell_angstrom": [10.5, 10.5, 29.0], "elements": "O O O O O Si Si O Si Si Si Si O O O O O O Si O O O Si O Si Si O Si Si O O O O O O Si O O O O Si O O O O Si Si Si O O O Si Si Si O O O O O O O Si O O O Si O O Si Si O O Hf O O O Hf Hf O O O O Hf O O Hf O O Hf O Hf O O O Hf O O O O O Hf Hf O O O O O O O Hf O O O O O O O Hf Hf Hf Hf O O O O O Hf O O Hf Hf O O Hf Hf O O Hf Hf O Hf Hf O O Ba O Sr O O Ba O Sr Sr Sr O O Sr Sr O O", "tags": "0001110111010010110000111011001110100011000101001010110000100111100011111221121121211121112222111222211222222112111211222111222222121121121112211111111111111111", "positions_angstrom": [[0.65, 7.372, 8.518], [7.923, 1.244, 8.747], [8.606, 9.774, 5.734], [1.22, 3.35, 12.893], [2.934, 0.079, 10.857], [7.718, 6.804, 9.936], [7.054, 9.508, 6.176], [6.496, 7.495, 10.763], [8.115, 2.818, 9.06], [5.179, 7.199, 11.732], [3.577, 5.791, 7.109], [4.432, 0.824, 10.968], [9.646, 9.429, 8.041], [1.666, 3.479, 5.182], [8.984, 7.841, 10.058], [0.365, 2.667, 7.28], [0.1, 5.242, 11.369], [3.841, 6.942, 10.756], [6.63, 6.561, 6.912], [2.725, 1.775, 6.803], [2.504, 6.864, 6.51], [7.392, 6.573, 8.356], [0.08, 2.192, 12.521], [0.627, 1.393, 11.184], [5.639, 4.579, 13.552], [6.426, 0.661, 8.484], [5.556, 0.304, 9.828], [9.306, 4.354, 11.053], [10.016, 9.482, 6.473], [9.395, 3.806, 5.409], [9.447, 3.324, 9.811], [8.119, 5.422, 10.726], [4.816, 8.432, 12.66], [0.58, 0.2, 6.29], [5.909, 3.494, 12.347], [1.262, 1.297, 7.293], [8.175, 3.65, 7.722], [7.003, 2.709, 5.483], [6.829, 3.06, 9.996], [4.996, 4.815, 10.078], [0.353, 3.848, 6.133], [1.536, 0.612, 8.722], [5.041, 6.431, 7.2], [4.275, 2.394, 10.541], [3.737, 4.37, 6.363], [1.574, 8.355, 16.308], [5.783, 1.675, 5.792], [3.136, 2.977, 5.798], [9.23, 3.222, 12.268], [4.432, 2.27, 5.065], [10.1, 1.226, 13.665], [7.929, 3.869, 6.136], [3.515, 5.485, 10.057], [1.42, 0.298, 10.29], [6.676, 9.743, 7.749], [6.801, 7.912, 6.007], [5.627, 1.62, 7.426], [6.175, 0.134, 5.35], [2.99, 7.52, 16.45], [0.434, 5.36, 6.75], [0.163, 8.031, 6.057], [10.227, 8.498, 9.243], [0.614, 9.345, 10.362], [5.572, 5.986, 12.706], [0.083, 7.621, 16.449], [0.928, 6.899, 6.963], [2.892, 5.455, 8.54], [7.207, 5.324, 6.025], [5.486, 3.443, 10.786], [1.456, 4.875, 12.229], [2.561, 4.679, 11.055], [1.755, 5.971, 13.322], [10.307, 2.774, 18.114], [1.573, 0.147, 21.922], [10.318, 8.252, 23.932], [6.808, 4.002, 20.189], [6.852, 7.852, 18.411], [3.321, 1.563, 22.406], [1.57, 6.646, 18.526], [10.287, 1.301, 20.287], [6.822, 0.194, 23.877], [5.165, 3.79, 18.198], [10.319, 6.812, 22.409], [3.231, 9.317, 19.918], [5.242, 1.24, 18.267], [8.535, 5.175, 19.821], [5.069, 7.926, 22.119], [1.594, 9.249, 14.984], [1.526, 0.088, 19.762], [3.316, 1.315, 20.147], [5.07, 9.4, 23.507], [8.581, 5.398, 21.923], [3.32, 0.194, 23.878], [8.567, 7.924, 22.121], [3.331, 2.57, 18.358], [3.402, 2.188, 16.441], [5.04, 9.036, 18.129], [6.816, 8.252, 23.935], [5.07, 2.678, 22.115], [6.821, 5.443, 23.878], [5.07, 4.149, 23.506], [1.601, 5.107, 19.786], [6.951, 7.432, 16.461], [10.323, 5.443, 23.882], [3.32, 5.444, 23.88], [3.321, 8.254, 23.933], [8.581, 0.146, 21.923], [1.572, 5.396, 21.923], [10.322, 0.192, 23.88], [10.322, 7.781, 18.641], [1.386, 1.395, 18.248], [8.57, 2.675, 22.12], [10.418, 9.299, 19.963], [8.658, 9.096, 18.156], [10.264, 6.534, 20.315], [1.569, 7.925, 22.122], [6.832, 6.56, 20.183], [3.35, 7.787, 18.605], [3.318, 6.814, 22.408], [6.818, 6.814, 22.409], [1.57, 9.399, 23.508], [3.384, 6.56, 20.291], [10.303, 4.058, 19.73], [5.012, 6.526, 18.322], [5.075, 0.151, 21.922], [10.322, 3.002, 23.93], [8.57, 9.398, 23.508], [6.818, 3.004, 23.931], [1.573, 2.675, 22.118], [1.572, 4.148, 23.507], [8.632, 10.494, 19.758], [3.322, 3.003, 23.932], [6.85, 9.352, 19.915], [5.06, 5.144, 19.822], [6.819, 1.565, 22.407], [1.726, 3.919, 18.004], [8.611, 1.352, 18.155], [8.574, 4.148, 23.507], [5.076, 10.386, 19.756], [6.901, 1.329, 20.276], [6.814, 2.633, 18.713], [10.322, 1.562, 22.406], [5.071, 5.399, 21.921], [8.285, 3.937, 18.088], [7.062, 9.934, 12.607], [10.124, 3.256, 16.198], [9.299, 10.128, 16.041], [8.668, 6.563, 18.35], [7.322, 0.391, 14.921], [4.796, 0.203, 15.812], [4.292, 4.405, 14.382], [2.35, 8.332, 12.869], [8.246, 2.577, 14.616], [2.06, 3.783, 15.363], [5.011, 0.669, 12.421], [1.565, 9.124, 17.835], [5.015, 6.136, 15.974], [8.705, 5.749, 16.122], [3.332, 4.037, 19.976], [6.914, 4.662, 14.573]]}, "structure_after_r2SCAN": {"cell_angstrom": [10.5, 10.5, 29.0], "elements": "O O O O O Si Si O Si Si Si Si O O O O O O Si O O O Si O Si Si O Si Si O O O O O O Si O O O O Si O O O O Si Si Si O O O Si Si Si O O O O O O O Si O O O Si O O Si Si O O Hf O O O Hf Hf O O O O Hf O O Hf O O Hf O Hf O O O Hf O O O O O Hf Hf O O O O O O O Hf O O O O O O O Hf Hf Hf Hf O O O O O Hf O O Hf Hf O O Hf Hf O O Hf Hf O Hf Hf O O Ba O Sr O O Ba O Sr Sr Sr O O Sr Sr O O", "tags": "0001110111010010110000111011001110100011000101001010110000100111100011111221121121211121112222111222211222222112111211222111222222121121121112211111111111111111", "positions_angstrom": [[0.65, 7.372, 8.518], [7.923, 1.244, 8.747], [8.606, 9.774, 5.734], [1.256, 3.388, 12.791], [2.926, 0.031, 10.799], [7.76, 6.835, 9.91], [7.054, 9.508, 6.176], [6.555, 7.667, 10.607], [8.103, 2.82, 9.068], [5.36, 7.213, 11.649], [3.577, 5.791, 7.109], [4.396, 0.8, 10.927], [9.646, 9.429, 8.041], [1.666, 3.479, 5.182], [9.032, 7.845, 10.058], [0.365, 2.667, 7.28], [0.142, 5.248, 11.21], [3.976, 6.93, 10.728], [6.63, 6.561, 6.912], [2.725, 1.775, 6.803], [2.504, 6.864, 6.51], [7.392, 6.573, 8.356], [0.089, 2.241, 12.511], [0.619, 1.408, 11.162], [5.88, 4.704, 13.426], [6.426, 0.661, 8.484], [5.554, 0.293, 9.811], [9.326, 4.366, 11.004], [10.016, 9.482, 6.473], [9.395, 3.806, 5.409], [9.45, 3.304, 9.782], [8.148, 5.437, 10.652], [4.981, 8.307, 12.732], [0.58, 0.2, 6.29], [5.759, 3.466, 12.336], [1.262, 1.297, 7.293], [8.175, 3.65, 7.722], [7.003, 2.709, 5.483], [6.835, 3.011, 10.037], [5.022, 4.755, 9.957], [0.353, 3.848, 6.133], [1.536, 0.612, 8.722], [5.041, 6.431, 7.2], [4.248, 2.358, 10.477], [3.737, 4.37, 6.363], [1.826, 8.741, 15.808], [5.783, 1.675, 5.792], [3.136, 2.977, 5.798], [9.261, 3.281, 12.238], [4.432, 2.27, 5.065], [10.069, 1.242, 13.598], [7.929, 3.869, 6.136], [3.583, 5.487, 10.029], [1.404, 0.312, 10.291], [6.676, 9.743, 7.749], [6.801, 7.912, 6.007], [5.627, 1.62, 7.426], [6.175, 0.134, 5.35], [3.292, 7.988, 15.806], [0.434, 5.36, 6.75], [0.163, 8.031, 6.057], [10.247, 8.508, 9.24], [0.613, 9.356, 10.351], [6.057, 5.976, 12.376], [0.41, 7.889, 15.94], [0.928, 6.899, 6.963], [2.892, 5.455, 8.54], [7.207, 5.324, 6.025], [5.449, 3.416, 10.762], [1.458, 4.896, 12.117], [2.633, 4.69, 11.023], [1.72, 6.03, 13.179], [10.718, 3.002, 17.68], [1.95, 0.462, 21.349], [10.694, 8.567, 23.359], [7.174, 4.312, 19.68], [7.236, 8.165, 17.866], [3.697, 1.879, 21.832], [1.96, 6.937, 17.932], [10.634, 1.634, 19.658], [7.199, 0.509, 23.304], [5.524, 4.071, 17.718], [10.695, 7.127, 21.835], [3.609, 9.604, 19.313], [5.588, 1.537, 17.721], [8.888, 5.46, 19.266], [5.446, 8.242, 21.545], [1.725, 9.638, 14.493], [1.908, 0.358, 19.206], [3.698, 1.6, 19.611], [5.447, 9.715, 22.934], [8.958, 5.713, 21.349], [3.697, 0.509, 23.305], [8.944, 8.239, 21.547], [3.739, 2.885, 17.879], [3.749, 2.585, 15.944], [5.418, 9.322, 17.525], [7.193, 8.568, 23.362], [5.446, 2.993, 21.542], [7.198, 5.758, 23.304], [5.447, 4.465, 22.932], [1.972, 5.422, 19.241], [7.553, 7.93, 15.837], [10.7, 5.758, 23.309], [3.697, 5.76, 23.307], [3.698, 8.569, 23.36], [8.958, 0.462, 21.349], [1.949, 5.712, 21.35], [10.699, 0.507, 23.307], [10.69, 8.077, 18.139], [1.81, 1.667, 17.711], [8.947, 2.99, 21.547], [10.788, 9.604, 19.456], [9.046, 9.382, 17.674], [10.659, 6.826, 19.749], [1.946, 8.24, 21.548], [7.181, 6.874, 19.592], [3.741, 8.074, 18.008], [3.695, 7.13, 21.834], [7.194, 7.129, 21.835], [1.947, 9.715, 22.934], [3.794, 6.888, 19.687], [10.649, 4.364, 19.2], [5.406, 6.822, 17.632], [5.452, 0.466, 21.349], [10.699, 3.318, 23.356], [8.947, 9.714, 22.934], [7.195, 3.319, 23.358], [1.95, 2.99, 21.545], [1.949, 4.464, 22.934], [9.0, 10.812, 19.193], [3.699, 3.318, 23.358], [7.209, 9.638, 19.331], [5.437, 5.482, 19.237], [7.196, 1.88, 21.833], [2.083, 4.191, 17.564], [8.918, 1.655, 17.542], [8.95, 4.464, 22.934], [5.44, 10.677, 19.189], [7.272, 1.605, 19.718], [7.148, 2.944, 18.214], [10.698, 1.877, 21.832], [5.448, 5.715, 21.348], [8.587, 4.234, 17.54], [7.26, 10.251, 12.288], [10.516, 3.622, 15.801], [9.268, 9.899, 15.38], [9.035, 6.853, 17.806], [7.31, 0.541, 14.485], [4.794, 0.507, 15.252], [4.544, 5.01, 14.221], [2.514, 8.335, 12.697], [8.439, 2.637, 14.883], [2.372, 4.3, 15.121], [4.936, 0.592, 12.378], [1.871, 9.442, 17.328], [5.443, 7.06, 15.15], [9.124, 5.902, 15.647], [3.714, 4.366, 19.467], [7.22, 4.676, 14.32]]}, "run_times": ["melt and quench of 2 cells with the learned potential PET-MAD, 64 runs (160 atoms): 2,636 to 7,212 s each on 4 vCPUs (AMD EPYC, Intel Xeon).", "r²SCAN relaxation, 127 runs (160 atoms): 93 to 1,221 s each on 16 vCPUs (AMD EPYC, Intel Xeon).", "HSE06 single point, 4 runs (160 atoms): 686 to 1,504 s each on 16 vCPUs (AMD EPYC, Intel Xeon)."]}